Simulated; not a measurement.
{"formula": "ScAuGe", "space_group": "F-43m", "property": "phonon spectrum", "method": {"name": "harmonic phonons by finite displacements in r²SCAN", "program": "The DFT code for the forces and phonopy 4.13 for the interpolation, with our own scripts for the force constants and sums", "known_error": "In our tests of r²SCAN on insulators without moments, the highest optical frequency at Γ, without any longitudinal shift, was typically 1.3% from the measured one (91 crystals) and the entropy at 298 K 1.2% (62), with nine in ten within about 6 and 4%, but one soft polar mode was 30% too low."}, "notes": ["The force constants are from frozen waves at 8 distinct wavevectors, on a superlattice that is at least 17 Å across.", "The LO–TO splitting is from Born charges and ε∞ found by perturbation theory with r²SCAN.", "The optical frequencies at Γ are without the shift of the longitudinal modes.", "The sums over the modes are given whether or not the crystal survives to each temperature, and leave out anharmonicity and thermal expansion.", "An instability between the calculated wavevectors could be missed, as could a weak one to a uniform strain.", "The Debye temperature is that of a Debye spectrum with the same mean frequency, and can lie far from the usual one, which rests on the sound waves.", "The dispersion's lines are in the reciprocal axes of the conventional cell, and run from Γ up to the wave that doubles the primitive cell. A point with * is interpolated, which is least sure for the lowest branches, and can make a real mode imaginary. At ζ = 0 the longitudinal modes have their shift for that direction.", "The values leave out spin–orbit coupling.", "The remaining notes are on the crystal's structure and ground state.", "In an intermetallic compound, boride, carbide or silicide of a transition metal, the gap in r²SCAN can be too wide as well as too narrow.", "With spin–orbit coupling a gap in r²SCAN is usually too narrow, so it needn't be nearer the real one than the gap without."], "caution": "The crystal's structure or ground state is in some doubt; see the notes after the results.", "values": {"has_imaginary_modes": false, "highest_frequency_cm-1": 271, "optical_frequencies_at_gamma_cm-1": [164, 164, 164, 228, 228, 228], "highest_longitudinal_frequency_at_gamma_cm-1": 234, "frequencies_at_zone_boundary_cm-1": {"L": [62, 62, 104, 166, 166, 173, 228, 228, 271], "X": [79, 79, 114, 155, 155, 155, 249, 249, 250]}, "dispersion_cm-1": {"(ζ, 0, 0)": {"ζ = 0": [0, 0, 0, 164, 164, 165, 228, 228, 234], "ζ = 1/4*": [33, 33, 53, 162, 162, 166, 232, 234, 234], "ζ = 1/2": [58, 58, 91, 159, 159, 166, 233, 242, 242], "ζ = 3/4*": [73, 73, 109, 156, 156, 159, 243, 247, 247], "ζ = 1": [79, 79, 114, 155, 155, 155, 249, 249, 250]}, "(ζ, ζ, 0)": {"ζ = 0": [0, 0, 0, 164, 164, 165, 228, 228, 234], "ζ = 1/4*": [33, 46, 75, 159, 165, 167, 224, 238, 246], "ζ = 1/2": [59, 77, 101, 152, 167, 174, 225, 244, 256], "ζ = 3/4*": [74, 85, 105, 150, 159, 171, 240, 244, 256], "ζ = 1": [79, 79, 114, 155, 155, 155, 249, 249, 250]}, "(ζ, ζ, ζ)": {"ζ = 0": [0, 0, 0, 164, 164, 165, 228, 228, 234], "ζ = 1/8*": [24, 24, 52, 163, 164, 164, 229, 229, 241], "ζ = 1/4": [44, 44, 88, 162, 165, 165, 229, 229, 257], "ζ = 3/8*": [57, 57, 102, 166, 166, 169, 229, 229, 268], "ζ = 1/2": [62, 62, 104, 166, 166, 173, 228, 228, 271]}}, "density_of_states": {"bin_width_cm-1": 20, "percent_of_modes": [0, 1, 4, 14, 5, 8, 0, 12, 22, 0, 0, 14, 17, 2]}, "mean_frequency_cm-1": 161, "mean_frequency_by_element_cm-1": {"Sc": 224, "Au": 99, "Ge": 160}, "debye_temperature_of_the_mean_frequency_K": 309, "widest_gap_cm-1": 46, "branch_groups": [{"branches": 3, "range_cm-1": [0, 114], "kinetic_energy_percent": {"Au": 84}}, {"branches": 3, "range_cm-1": [144, 176], "kinetic_energy_percent": {"Ge": 85}}, {"branches": 3, "range_cm-1": [222, 271], "kinetic_energy_percent": {"Sc": 85}}], "zero_point_energy_meV_per_atom": 29.9, "vibrational_free_energy_meV_per_atom": {"50 K": 29, "100 K": 25, "200 K": 5, "298 K": -26, "600 K": -165, "1000 K": -407}, "vibrational_entropy_J_per_K_mol_atoms": {"50 K": 4.1, "100 K": 12.3, "200 K": 25.7, "298 K": 34.9, "600 K": 51.8, "1000 K": 64.4}, "isochoric_heat_capacity_J_per_K_mol_atoms": {"50 K": 7.7, "100 K": 16.1, "200 K": 22.0, "298 K": 23.5, "600 K": 24.6, "1000 K": 24.8}, "isochoric_specific_heat_at_298_K_J_per_g_K": 0.224, "mean_on_site_force_constant_N_per_m": {"Sc": 140, "Au": 143, "Ge": 115}, "rms_displacement_along_one_axis_at_298_K_Å": {"Sc": 0.082, "Au": 0.082, "Ge": 0.079}, "rms_displacement_along_one_axis_at_0_K_Å": {"Sc": 0.044, "Au": 0.033, "Ge": 0.04}}, "structure": {"cell": {"a": 6.234}, "sites": [["Sc", "4a", 0, 0, 0], ["Au", "4c", 0.25, 0.25, 0.25], ["Ge", "4b", 0.5, 0.5, 0.5]], "relaxed_in": "r²SCAN", "starting_structure": "a calculated one from the Materials Project"}, "ground_state": {"method": "r²SCAN", "program": "dft", "energy_above_hull_meV_per_atom": 11, "magnetic_order": "none"}, "notes_on_the_results": {"notes": ["The zone's boundary is listed only where a wave doubles the cell. The softest mode there has 80% of its kinetic energy on Au and 10% on Sc, and moves the atoms mostly across the wavevector. Au moves furthest.", "The remaining notes are on the crystal's structure and ground state.", "The crystal lies 11 meV per atom above another structure of this formula, a measured one (COD 1510169) in space group P6_3mc."]}, "run_times": {"this_property": ["r²SCAN single point, 3 runs (3 atoms, 1,024 k-points): 7 to 25 s each on 4 vCPUs (AMD EPYC), summing to 56 s.", "r²SCAN single point, 21 runs: from 15 s (6 atoms, 512 k-points) to 35 s (12 atoms, 256 k-points) on 16 vCPUs, summing to 8.8 min.", "r²SCAN DFPT permittivity and Born charges with their ground state (3 atoms, 7×7×7 k-mesh, further k-points of its own for the field's response): 17 s on 4 vCPUs (AMD EPYC).", "phonopy, phonon spectrum and thermal properties from given force constants (3 atoms): 1 s on 4 vCPUs (AMD EPYC).", "phonopy, phonon density of states from given force constants (3 atoms): 1 s on 4 vCPUs (AMD EPYC).", "phonopy, phonon dispersion from given force constants (3 atoms): 1 s on 4 vCPUs (AMD EPYC).", "Together these used 2.4 vCPU-hours."]}}